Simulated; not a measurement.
{"material": "amorphous SiO₂/largely crystalline HfO₂ with an oxide layer of 50% Mg and 50% Nb", "family": "dipole layers between amorphous silica and largely crystalline hafnia", "design": {"dopant": "Nb", "codopant": "Mg", "share": 50}, "added_cations_1e14_per_cm2": {"Mg": 3.63, "Nb": 3.63}, "method": "Learned potentials made this structure. NEP89 quenched the two films, and PET-MAD relaxed them, and then, with every mass set to 25 u, melted the middle of the stack at 5000 K, held it at 3200 K for 4.5 ps, cooled it to 1400 K in 9 ps and then to 100 K, and relaxed it. r²SCAN at 500 eV (PAW, Γ point, dipole correction) then relaxed it for up to 12 steps, towards 0.12 eV/Å. Atoms tagged 0 stayed where the potentials put them, and those tagged 2 moved as one body. The undoped stacks' and crystalline oxides' values were calculated beforehand in the DFT code, with the same PAW files. A threshold shift is the vacuum step of a blank, which is the same stack with a layer of HfO₂, less this stack's.", "check_against_measurements": "This method missed its check: for six elements, differences between mean shifts were 0.32 V off, where 0.25 was allowed and predicting no change gives 0.44. That supports a large change's direction, and not its size. The other quantities are unchecked. No measured shift was compared for Nb.", "limits": "There is no silicon channel, gate metal or fixed charge, and the layer was put at the interface by hand. The potentials have no explicit long-range electrostatics. PET-MAD's energies favour large dipoles more than r²SCAN's do, so it probably exaggerates differences between layers. The slab's free faces can set its gap. The melt's height is fixed by an assumed volume for each oxide, which the added thickness mostly repeats.", "note": "This is one small glass. Its step scatters from glass to glass by 0.6 to 1.2 V, depending on the layer, so only the mean of many is a prediction. A state's shares are as the DFT code divides it among the atoms, and another division would give other shares.", "zero_of_the_shifts": "The blank only adds HfO₂ to HfO₂, which should shift nothing, yet its vacuum step lies 0.26 ± 0.05 V from that of the stack with no layer, for an unknown cause. So the zero of these shifts is unsure by about that much, and those from the blank were mostly more negative than the measured ones. This layer's mean shift is negative from the blank and positive from the stack with no layer, so the calculation doesn't show which way it moves a threshold.", "threshold_shift_of_all_cells_V": {"mean": -0.062, "standard_error": 0.082, "cells": 128, "mean_from_the_stack_with_no_layer": 0.203}, "r2SCAN": {"vacuum_step_hafnia_less_silica_eV": -1.114, "slab_gap_eV": 3.604, "highest_filled_state_shares": {"O": 0.96, "Si": 0.0, "Hf": 0.04, "Mg": 0.0, "Nb": 0.0}, "lowest_empty_state_shares": {"O": 0.33, "Si": 0.01, "Hf": 0.07, "Mg": 0.0, "Nb": 0.59}, "threshold_shift_V": 0.366, "largest_force_left_eV_per_angstrom": 0.109, "dopants": {"Mg": {"effective_coordination_number": 3.68, "oxygen_bond_angstrom": 1.962, "share_of_its_oxygens_on_Si": 0.5, "share_of_its_oxygens_on_Hf": 0.17}, "Nb": {"effective_coordination_number": 3.95, "oxygen_bond_angstrom": 1.866, "share_of_its_oxygens_on_Si": 0.53, "share_of_its_oxygens_on_Hf": 0.24}}, "Si_O_Si_bridges": 39, "oxygens_on_one_Si": 18, "O_O_bonds": 0}, "structure_from_the_learned_potentials": {"cell_angstrom": [10.5, 10.5, 29.0], "elements": "O Si Si O Si Si O O O O O O O O Si Si O Si O O Si O Si O O O O O O O O O Si Si Si Si O Si O O O O O O O O O Si Si Si O O Si O Si Si Si O O Si O Si O O O O O O O O Si O O O O Hf O Hf Hf O O Hf O O Hf O O O O O O O O O Hf O O O O Hf Hf O Hf Hf Hf O O Hf O Hf O O Hf Hf Hf O Hf O Hf Hf O Hf O O O O O O O O O O O O Hf O O Hf O O Hf Hf O O O O O O O O O Mg O O Mg Nb Mg Nb O O O Nb O Mg O Nb", "tags": "0011110101001001111010101000011110000011100111111000010001011110000010012121122121112112222211121212122112222122222112121111111221211112222112121111111111111111111111", "positions_angstrom": [[3.792, 8.636, 7.703], [7.759, 6.128, 5.97], [9.741, 0.956, 9.366], [2.348, 4.605, 12.878], [10.37, 8.717, 8.847], [2.125, 9.086, 10.867], [2.529, 9.743, 5.774], [3.99, 5.441, 9.944], [0.84, 8.974, 7.577], [9.504, 7.381, 8.95], [9.82, 1.981, 8.106], [0.315, 0.647, 6.086], [0.827, 8.608, 10.104], [5.934, 2.507, 5.68], [5.158, 8.145, 8.444], [3.826, 0.605, 14.261], [10.358, 5.21, 13.665], [3.189, 1.034, 9.166], [5.329, 3.564, 12.805], [5.305, 6.587, 8.062], [1.632, 4.753, 17.121], [7.894, 6.068, 7.581], [4.231, 6.868, 10.89], [7.062, 10.428, 5.634], [8.625, 1.285, 10.479], [6.581, 5.103, 5.522], [7.075, 1.338, 7.832], [5.059, 8.904, 5.397], [7.426, 7.683, 5.561], [5.166, 8.021, 10.091], [2.882, 7.694, 11.158], [6.117, 0.804, 10.338], [1.452, 5.286, 13.967], [0.003, 4.905, 6.109], [1.467, 10.311, 6.859], [2.9, 5.617, 5.903], [6.392, 8.9, 7.702], [5.436, 4.038, 5.987], [2.941, 2.181, 10.373], [1.721, 6.975, 14.037], [0.642, 0.87, 10.146], [0.161, 3.307, 5.956], [8.515, 2.015, 5.783], [3.604, 9.492, 13.881], [1.696, 4.762, 15.512], [7.212, 6.85, 13.316], [9.16, 7.333, 11.688], [6.156, 2.33, 13.398], [6.099, 1.812, 9.065], [7.073, 1.446, 6.213], [10.377, 5.223, 7.708], [4.625, 1.343, 8.411], [3.629, 8.592, 6.067], [8.87, 4.728, 9.649], [6.535, 8.962, 6.063], [9.963, 1.967, 6.486], [4.356, 5.309, 8.327], [1.605, 9.864, 12.208], [9.2, 5.596, 5.388], [7.518, 4.428, 10.525], [3.108, 10.148, 10.076], [7.405, 0.581, 11.3], [9.347, 9.962, 8.848], [1.372, 5.433, 5.435], [4.016, 4.548, 5.316], [2.956, 5.472, 7.529], [5.168, 4.098, 7.603], [2.117, 0.875, 7.933], [0.101, 5.271, 17.587], [3.246, 7.139, 5.495], [9.157, 5.873, 8.561], [7.955, 4.104, 12.013], [4.288, 7.423, 23.684], [2.57, 6.002, 17.657], [0.79, 10.237, 23.639], [9.169, 6.621, 16.834], [2.039, 3.368, 17.827], [0.79, 3.617, 22.149], [4.29, 8.869, 22.162], [9.649, 2.708, 14.705], [6.042, 5.032, 21.667], [4.347, 6.797, 16.895], [0.407, 2.425, 12.254], [6.879, 5.974, 10.51], [4.289, 3.616, 22.151], [9.522, 0.39, 17.793], [0.476, 3.642, 19.957], [6.042, 10.282, 21.677], [0.789, 4.982, 23.624], [7.787, 10.236, 23.638], [7.792, 4.984, 23.624], [2.54, 5.031, 21.668], [8.424, 6.339, 18.787], [0.832, 9.017, 20.063], [1.726, 7.771, 18.726], [7.787, 2.179, 23.68], [7.422, 9.483, 11.593], [7.787, 7.423, 23.683], [3.701, 0.614, 15.859], [6.039, 6.279, 23.254], [4.005, 9.958, 17.469], [4.288, 2.177, 23.682], [0.79, 8.87, 22.164], [2.271, 2.18, 19.438], [9.393, 2.339, 19.193], [2.54, 2.502, 21.867], [9.54, 7.756, 21.872], [7.789, 8.87, 22.163], [9.538, 10.282, 21.682], [5.943, 1.537, 19.676], [6.039, 7.756, 21.871], [2.539, 10.283, 21.68], [9.539, 6.277, 23.254], [9.538, 1.035, 23.263], [2.539, 6.278, 23.254], [0.427, 1.169, 19.768], [9.97, 5.414, 19.727], [0.789, 2.179, 23.679], [9.676, 9.93, 19.557], [6.039, 1.031, 23.261], [0.722, 9.849, 15.074], [6.644, 8.292, 18.479], [2.781, 8.372, 16.34], [4.19, 2.531, 20.092], [6.144, 2.916, 18.292], [3.627, 8.338, 18.797], [8.196, 3.949, 19.85], [9.538, 2.504, 21.868], [4.293, 10.235, 23.636], [5.811, 6.328, 18.311], [4.29, 4.982, 23.624], [7.345, 1.548, 12.598], [7.966, 1.207, 19.905], [5.686, 10.306, 18.664], [7.086, 4.666, 18.193], [9.54, 5.031, 21.667], [6.038, 2.503, 21.868], [7.788, 3.618, 22.15], [2.54, 7.757, 21.872], [2.826, 0.578, 18.55], [9.534, 9.573, 16.21], [2.539, 1.033, 23.262], [4.832, 5.844, 15.377], [0.789, 7.423, 23.683], [7.783, 5.299, 16.433], [8.043, 8.403, 17.153], [0.061, 8.306, 17.656], [4.744, 6.221, 12.218], [8.708, 3.026, 17.425], [1.022, 6.469, 19.962], [5.406, 8.525, 16.829], [5.733, 5.452, 13.72], [9.539, 7.705, 15.196], [7.924, 8.9, 19.96], [9.246, 6.746, 13.559], [7.415, 7.508, 11.602], [9.538, 3.586, 12.931], [8.313, 2.233, 15.718], [8.24, 0.394, 15.446], [5.281, 1.038, 13.799], [6.543, 3.291, 9.73], [1.678, 1.354, 11.748], [6.824, 2.933, 14.784], [3.822, 4.226, 11.783], [2.788, 1.455, 13.35], [2.079, 8.7, 14.613]]}, "structure_after_r2SCAN": {"cell_angstrom": [10.5, 10.5, 29.0], "elements": "O Si Si O Si Si O O O O O O O O Si Si O Si O O Si O Si O O O O O O O O O Si Si Si Si O Si O O O O O O O O O Si Si Si O O Si O Si Si Si O O Si O Si O O O O O O O O Si O O O O Hf O Hf Hf O O Hf O O Hf O O O O O O O O O Hf O O O O Hf Hf O Hf Hf Hf O O Hf O Hf O O Hf Hf Hf O Hf O Hf Hf O Hf O O O O O O O O O O O O Hf O O Hf O O Hf Hf O O O O O O O O O Mg O O Mg Nb Mg Nb O O O Nb O Mg O Nb", "tags": "0011110101001001111010101000011110000011100111111000010001011110000010012121122121112112222211121212122112222122222112121111111221211112222112121111111111111111111111", "positions_angstrom": [[3.792, 8.636, 7.703], [7.759, 6.128, 5.97], [9.745, 0.951, 9.364], [2.369, 4.552, 12.803], [10.37, 8.714, 8.843], [2.131, 9.07, 10.852], [2.529, 9.743, 5.774], [3.997, 5.431, 9.942], [0.84, 8.974, 7.577], [9.503, 7.382, 8.927], [9.82, 1.981, 8.106], [0.315, 0.647, 6.086], [0.828, 8.587, 10.099], [5.934, 2.507, 5.68], [5.158, 8.145, 8.444], [3.859, 0.531, 14.226], [10.376, 5.167, 13.551], [3.191, 1.03, 9.161], [5.342, 3.52, 12.808], [5.305, 6.587, 8.062], [1.6, 4.671, 17.035], [7.894, 6.068, 7.581], [4.238, 6.851, 10.884], [7.062, 10.428, 5.634], [8.616, 1.274, 10.463], [6.581, 5.103, 5.522], [7.075, 1.338, 7.832], [5.059, 8.904, 5.397], [7.426, 7.683, 5.561], [5.176, 8.012, 10.092], [2.894, 7.68, 11.142], [6.111, 0.788, 10.326], [1.464, 5.238, 13.882], [0.003, 4.905, 6.109], [1.467, 10.311, 6.859], [2.9, 5.617, 5.903], [6.392, 8.9, 7.702], [5.436, 4.038, 5.987], [2.946, 2.169, 10.362], [1.734, 6.918, 13.95], [0.645, 0.861, 10.142], [0.161, 3.307, 5.956], [8.515, 2.015, 5.783], [3.666, 9.432, 13.794], [1.676, 4.704, 15.426], [7.232, 6.81, 13.291], [9.105, 7.325, 11.596], [6.178, 2.294, 13.409], [6.098, 1.804, 9.062], [7.073, 1.446, 6.213], [10.377, 5.223, 7.708], [4.625, 1.343, 8.411], [3.629, 8.592, 6.067], [8.865, 4.726, 9.646], [6.535, 8.962, 6.063], [9.963, 1.967, 6.486], [4.356, 5.309, 8.327], [1.618, 9.836, 12.197], [9.2, 5.596, 5.388], [7.511, 4.42, 10.513], [3.105, 10.135, 10.058], [7.402, 0.56, 11.285], [9.349, 9.959, 8.842], [1.372, 5.433, 5.435], [4.016, 4.548, 5.316], [2.956, 5.472, 7.529], [5.168, 4.098, 7.603], [2.117, 0.875, 7.933], [0.08, 5.207, 17.497], [3.246, 7.139, 5.495], [9.157, 5.873, 8.561], [7.943, 4.096, 12.003], [4.26, 7.324, 23.586], [2.544, 5.9, 17.598], [0.763, 10.138, 23.542], [9.146, 6.539, 16.72], [1.998, 3.277, 17.729], [0.762, 3.519, 22.052], [4.263, 8.77, 22.064], [9.692, 2.724, 14.707], [6.015, 4.934, 21.57], [4.326, 6.667, 16.835], [0.405, 2.349, 12.297], [6.847, 5.946, 10.491], [4.262, 3.518, 22.054], [9.489, 0.334, 17.698], [0.445, 3.566, 19.867], [6.014, 10.184, 21.58], [0.762, 4.884, 23.526], [7.76, 10.138, 23.541], [7.764, 4.885, 23.527], [2.513, 4.932, 21.571], [8.375, 6.268, 18.67], [0.802, 8.928, 19.976], [1.68, 7.666, 18.661], [7.76, 2.08, 23.582], [7.406, 9.474, 11.603], [7.76, 7.325, 23.585], [3.669, 0.485, 15.814], [6.011, 6.18, 23.156], [4.011, 9.835, 17.429], [4.26, 2.078, 23.585], [0.762, 8.772, 22.067], [2.26, 2.104, 19.362], [9.372, 2.248, 19.151], [2.513, 2.404, 21.769], [9.512, 7.657, 21.775], [7.762, 8.771, 22.065], [9.511, 10.184, 21.585], [5.916, 1.42, 19.603], [6.011, 7.657, 21.774], [2.512, 10.185, 21.582], [9.511, 6.179, 23.157], [9.51, 0.937, 23.166], [2.512, 6.18, 23.156], [0.422, 1.078, 19.67], [9.919, 5.331, 19.635], [0.762, 2.08, 23.581], [9.655, 9.84, 19.456], [6.012, 0.933, 23.163], [0.761, 9.762, 15.018], [6.675, 8.128, 18.4], [2.806, 8.261, 16.25], [4.182, 2.477, 20.006], [6.146, 2.784, 18.197], [3.564, 8.257, 18.745], [8.155, 3.872, 19.776], [9.511, 2.405, 21.771], [4.266, 10.136, 23.538], [5.776, 6.174, 18.237], [4.263, 4.884, 23.527], [7.352, 1.53, 12.579], [7.933, 1.12, 19.839], [5.7, 10.182, 18.588], [7.073, 4.538, 18.086], [9.513, 4.932, 21.569], [6.01, 2.405, 21.77], [7.761, 3.519, 22.052], [2.513, 7.658, 21.774], [2.88, 0.518, 18.497], [9.544, 9.503, 16.116], [2.512, 0.935, 23.164], [4.828, 5.715, 15.331], [0.762, 7.324, 23.586], [7.772, 5.221, 16.322], [8.035, 8.335, 17.044], [0.042, 8.241, 17.583], [4.773, 6.213, 12.211], [8.716, 2.997, 17.395], [0.96, 6.375, 19.906], [5.396, 8.376, 16.799], [5.785, 5.394, 13.695], [9.537, 7.636, 15.105], [7.916, 8.803, 19.871], [9.287, 6.711, 13.45], [7.357, 7.494, 11.588], [9.528, 3.534, 12.898], [8.369, 2.165, 15.691], [8.312, 0.34, 15.301], [5.326, 1.002, 13.849], [6.532, 3.281, 9.729], [1.695, 1.33, 11.746], [6.882, 2.894, 14.773], [3.872, 4.194, 11.757], [2.844, 1.407, 13.311], [2.128, 8.64, 14.532]]}, "run_times": ["melt and quench of 2 cells with the learned potential PET-MAD, 64 runs (166 atoms): 3,460 to 5,289 s each on 4 vCPUs (AMD EPYC).", "r²SCAN relaxation, 128 runs (166 atoms): 103 to 1,461 s each on 16 vCPUs (AMD EPYC, Intel Xeon).", "HSE06 single point, 4 runs (166 atoms): 423 to 511 s each on 16 vCPUs (AMD EPYC)."]}